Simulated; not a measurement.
{"formula": "CuNb3O8", "space_group": "P2_1/c", "property": "Seebeck coefficient against doping and temperature", "of": {"carriers": "electrons"}, "method": {"name": "Boltzmann equation at a constant relaxation time, on r²SCAN's bands with spin–orbit coupling", "program": "The DFT code and BoltzTraP2 26.3.1", "known_error": "In our tests on 18 doped crystals with gaps under 1 eV in r²SCAN, it missed 76 measured coefficients by 24 μV/K in the median, and nine in ten by under 100. Our checks add no k-points between the lines that a note describes, so a value can occasionally be off by several times what they show, above all where many bands cross near an edge, as in a supercell."}, "notes": ["Each mass is that of one parabolic band with as many electrons and the same conductivity or Seebeck coefficient. Those are of the electrons alone, and count the undoped crystal's own among them.", "The values without an axis are for grains of all orientations side by side. In so low a symmetry the axes are the conductivity's principal ones, which are found anew at each doping and temperature.", "While one sign of carrier conducts, the coefficient depends on how the relaxation time changes with energy, and not on its length. The second set of values has scattering in proportion to the density of states, which in doped crystals missed measurements by more, nearly always falling short, and sometimes had the wrong sign.", "Doping only moves the Fermi level in the static crystal's bands, which is crude at 10²¹ per cm³. Phonon drag and polarons are left out, and whether the crystal can be so doped or so heated isn't calculated.", "The remaining notes are on the crystal's structure and ground state.", "r²SCAN binds monovalent Cu in oxides too weakly against divalent Cu and the metal, by about 0.1 eV for each Cu atom in our test against measurement. So it makes Cu₂O unstable against CuO and Cu, though the real one is stable.", "r²SCAN puts Cu's and Ag's filled d levels too high, so such a compound's gap is typically 0.8 to 1.5 eV too narrow, and can close."], "caution": "Some of these results are doubtful; see the notes after them.", "values": {"net_doping_per_cm3": [1e+18, 1e+19, 1e+20, 1e+21], "seebeck_coefficient_microvolt_per_K": {"300 K": [-700, -502, -306, -132], "600 K": [-583, -584, -390, -198], "900 K": [-217, -318, -408, -224]}, "seebeck_coefficient_with_scattering_by_density_of_states_microvolt_per_K": {"300 K": [-639, -441, -245, -75], "600 K": [-604, -544, -350, -165], "900 K": [-290, -365, -393, -212]}, "seebeck_coefficient_by_axis_microvolt_per_K": {"best conducting": {"300 K": [-710, -511, -315, -132], "600 K": [-590, -580, -385, -190], "900 K": [-233, -328, -400, -214]}, "second": {"300 K": [-679, -480, -285, -120], "600 K": [null, null, null, null], "900 K": [null, null, null, null]}, "third": {"300 K": [-721, -523, -328, -158], "600 K": [-307, -601, -414, -220], "900 K": [null, -61, -406, -247]}}, "conductivity_over_relaxation_time_1e18_per_ohm_m_s": {"300 K": [0.0047, 0.047, 0.46, 3.4], "600 K": [0.004, 0.028, 0.28, 2.5], "900 K": [0.049, 0.057, 0.22, 2.0]}, "conductivity_over_relaxation_time_by_axis_1e18_per_ohm_m_s": {"best conducting": {"300 K": [0.0078, 0.078, 0.76, 6.1], "600 K": [0.0067, 0.047, 0.46, 4.1], "900 K": [0.077, 0.09, 0.35, 3.1]}, "second": {"300 K": [0.0048, 0.048, 0.46, 3.0], "600 K": [null, null, null, null], "900 K": [0.036, null, null, null]}, "third": {"300 K": [0.0016, 0.016, 0.15, 1.3], "600 K": [0.002, 0.012, 0.11, 1.1], "900 K": [null, 0.036, 0.1, 0.92]}}, "undoped_seebeck_coefficient_microvolt_per_K": {"600 K": -229, "900 K": -203}, "undoped_seebeck_coefficient_with_scattering_by_density_of_states_microvolt_per_K": {"600 K": -353, "900 K": -279}, "undoped_seebeck_coefficient_by_axis_microvolt_per_K": {"best conducting": {"600 K": -252, "900 K": -220}, "second": {"600 K": 244, "900 K": 100}, "third": {"600 K": null, "900 K": null}}, "undoped_conductivity_over_relaxation_time_1e18_per_ohm_m_s": {"600 K": 0.0026, "900 K": 0.049}, "undoped_conductivity_over_relaxation_time_by_axis_1e18_per_ohm_m_s": {"best conducting": {"600 K": 0.0043, "900 K": 0.076}, "second": {"600 K": 0.0019, "900 K": 0.036}, "third": {"600 K": null, "900 K": null}}, "undoped_carriers_of_each_sign_per_cm3": {"600 K": 5.9e+17, "900 K": 1.6e+19}, "fermi_level_above_the_conduction_band_bottom_eV": {"300 K": [-0.16, -0.1, -0.04, 0.04], "600 K": [-0.36, -0.26, -0.14, -0.01], "900 K": [-0.39, -0.37, -0.25, -0.06]}, "conductivity_mass_in_electron_masses": {"300 K": [5.9, 6.0, 6.2, 8.2], "600 K": [10, 10, 10, 11], "900 K": [13, 13, 13, 14]}, "seebeck_mass_in_electron_masses": {"300 K": [5.0, 5.0, 5.0, 5.1], "600 K": [4.8, 4.8, 4.8, 4.7], "900 K": [4.2, 4.1, 4.1, 4.0]}, "highest_power_factor_over_relaxation_time_1e10_W_per_m_K2_s": {"300 K": 6.3, "600 K": 9.7, "900 K": 9.8}, "doping_at_that_power_factor_per_cm3": {"300 K": 5e+20, "600 K": 1e+21, "900 K": 1e+21}, "seebeck_coefficient_at_that_power_factor_microvolt_per_K": {"300 K": -173, "600 K": -198, "900 K": -224}, "gap_of_these_bands_eV": 0.83}, "structure": {"cell": {"a": 7.523, "b": 5.047, "c": 15.314, "beta": 107.35}, "sites": [["Cu", "4e", 0.2409, 0.244, 0.0801], ["Nb", "4e", 0.0164, 0.7448, 0.1645], ["Nb", "4e", 0.2478, 0.7494, 0.4242], ["Nb", "4e", 0.4911, 0.2378, 0.3324], ["O", "4e", 0.0032, 0.0692, 0.0987], ["O", "4e", 0.0849, 0.581, 0.7844], ["O", "4e", 0.1475, 0.0734, 0.4527], ["O", "4e", 0.2349, 0.6025, 0.1549], ["O", "4e", 0.2782, 0.0781, 0.8452], ["O", "4e", 0.3507, 0.6028, 0.5387], ["O", "4e", 0.416, 0.0724, 0.2182], ["O", "4e", 0.4585, 0.5737, 0.8995]], "relaxed_in": "r²SCAN", "starting_structure": "a calculated one from the Materials Project"}, "ground_state": {"method": "r²SCAN", "program": "dft", "energy_above_hull_meV_per_atom": 18, "magnetic_order": "none"}, "notes_on_the_results": {"notes": ["The undoped crystal's own electrons and holes change the coefficient by 10 μV/K or more up to 10¹⁸ per cm³ at 600 K and up to 10²⁰ at 900 K, and the second set's often at heavier doping and lower temperature too. Those values hang on the gap, and on giving electrons and holes the same relaxation time. r²SCAN usually makes a gap too narrow. HSE06 gives these bands a gap of 1.76 eV.", "The electrons are so heavy that they may hop rather than move in bands, which the calculation assumes.", "The bands have a gap of 0.83 eV, against a gap of 0.85 eV without spin–orbit coupling.", "The sums count the calculated bands' states within 1.2 eV of the band edges, with BoltzTraP2's limit on the Fermi function's argument (fd._FD_XMAX) set to 60. For the second set, our script finds the mean squared velocity at each energy in bins of 0.005 meV, on up to eight randomly shifted k-meshes.", "BoltzTraP2 interpolated the bands from 383 k-points that symmetry leaves distinct, and misses further points near the edges by about 1 meV. The crystal's lattice planes lie up to 14.6 Å apart, so each k-point near a band edge was put on a line of 16 across the zone, at right angles to those planes. As a check, the sums were repeated with lines of half as many, and with a Fourier series that is smoother from one line to the next, each time with other random shifts. That changes the given tables of Seebeck coefficients and conductivities by 5% or less, with a coefficient's size taken as at least 86 μV/K and at most 500. Any that it changes by over 5%, or doesn't give, is null, as is an axis's coefficient wherever its conductivity is. So is any mass or power factor that rests on one, or itself changes by over 10%, or whose best doping isn't settled.", "The undoped values hang on the gap, and the coefficient above all on the assumption that electrons and holes have the same relaxation time. At 300 K so few carriers cross the gap that they aren't given.", "The highest power factor is sought among the dopings of 10¹⁷ to 10²¹ per cm³ that give the coefficient the carriers' own sign, and leave the Fermi level within 0.5 eV of the gap. At 600 and 900 K it is still rising at one of those limits."]}, "run_times": {"this_property": ["r²SCAN+SOC single point with band energies, 3 runs (48 atoms, 36 k-points): from 80 s (bands at 26 k-points) to 2.5 min (bands at 47 k-points) on 16 vCPUs (AMD EPYC), summing to 5.7 min.", "r²SCAN+SOC single point with band energies, 4 runs (48 atoms, 36 k-points): from 2.2 min (bands at 78 k-points) to 16 min (bands at 77 k-points) on 16 vCPUs (Intel Xeon), summing to 38 min.", "BoltzTraP2, band interpolation and Boltzmann transport, 3 runs (48 atoms, 38 bands): from 21 s (195 irreducible k-points) to 41 s (383 irreducible k-points) on 4 vCPUs (AMD EPYC), summing to 1.7 min.", "Together these used 12 vCPU-hours."]}}